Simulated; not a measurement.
{"formula": "Tm2CBrCl", "space_group": "P3m1", "property": "relaxed structure and formation energy", "method": {"name": "r²SCAN+rVV10", "program": "our DFT code", "known_error": "On layered crystals in our tests, it missed measured formation enthalpies by 0.08 eV per atom and volumes by 1.9% on average. Its competing phases and elements may have used any of our builds. Put on one zero, their energies agreed within 0.13 meV per atom in nine of ten, but about one magnetic run in fifty ended in another state."}, "notes": ["The hull is built from a list of measured and predicted phases of these elements, in the same method. Most of those were relaxed by a learned potential and then loosely by DFT, which in a few left the potential's cell as it was.", "A label such as Tm1 counts that element's sites, in the structure's order.", "Our list of phases has no other structure of this formula, so none was compared.", "Tm is calculated as trivalent, with its 4f electrons held in the core, so their moment and levels are left out. Its PAW file is pslibrary's, regenerated with an added f projector that was set by agreement with VASP.", "The gap in r²SCAN+rVV10 is typically 20 to 30% too narrow, by our tests."], "structure": {"cell": {"a": 3.644, "c": 9.352}, "sites": [["Tm", "1a", 0, 0, 0], ["Tm", "1b", "1/3", "2/3", 0.2779], ["C", "1c", "2/3", "1/3", 0.1392], ["Br", "1a", 0, 0, 0.482], ["Cl", "1b", "1/3", "2/3", 0.8175]], "relaxed_in": "r²SCAN+rVV10", "before_relaxation": {"source": "a calculated one from the Open Quantum Materials Database", "space_group": "P3m1", "cell": {"a": 3.676, "c": 9.703}, "sites": [["Tm", "1a", 0, 0, 0], ["Tm", "1b", "1/3", "2/3", 0.27], ["C", "1c", "2/3", "1/3", 0.1353], ["Br", "1a", 0, 0, 0.4688], ["Cl", "1b", "1/3", "2/3", 0.8224]]}}, "values": {"formation_energy_eV_per_atom": -1.769, "energy_above_hull_meV_per_atom": 2, "band_gap_eV": 1.16, "gap_is_direct": false, "least_direct_gap_eV": 1.25, "density_g_per_cm3": 7.18, "volume_Å3_per_atom": 21.51, "magnetic_order_without_4f_moments": "none", "dimensions_of_bonding": 2, "is_polar": true, "nearest_neighbours_Å": {"Tm–C": 2.47, "Tm–Cl": 2.71, "Tm–Br": 2.84}, "neighbours": {"Tm1": "3 C at 2.47 Å, 3 Cl at 2.71 Å and 3 Tm at 3.34 Å [TmC₃Cl₃ octahedron, angles 85 to 95°]", "Tm2": "3 C at 2.47 Å, 3 Br at 2.84 Å and 3 Tm at 3.34 Å [TmC₃Br₃ octahedron, angles 80 to 95°]", "C": "6 Tm at 2.47 Å", "Br": "3 Tm at 2.84 Å", "Cl": "3 Tm at 2.71 Å"}, "lowest_mixture_of_other_formulas": [{"formula": "Tm2CBr2", "space_group": "P-3m1", "share_of_atoms": 0.5, "formation_energy_eV_per_atom": -1.607, "structure_is_from": "OQMD"}, {"formula": "Tm2CCl2", "space_group": "R-3m", "share_of_atoms": 0.5, "formation_energy_eV_per_atom": -1.934, "structure_is_by_analogy": true}], "energy_above_that_mixture_meV_per_atom": 2}, "notes_on_the_results": {"notes": ["DFT reaches this structure both by itself and after a learned potential has taken the relaxation's first steps. No distortion of lower symmetry was looked for, except any that an order of spins or orbitals brings, so the crystal may be unstable against one.", "Through its 3 C and 3 Cl, Tm1 shares edges with 9 Tm, and corners with 3 Tm (Tm–C–Tm 180°). Through its 3 C and 3 Br, Tm2 shares edges with 9 Tm, and corners with 3 Tm (Tm–C–Tm 180°).", "The strongest bonds, judged by their lengths, form layers, and the shortest contact between those is Br–Cl at 3.78 Å.", "The formation energy is relative to hcp Tm (taken without spin, though weak 5d moments would lower that metal by about 25 meV per atom in r²SCAN with 4f frozen), graphite, solid Br₂ and Cl₂ molecules.", "Holding 4f in the core leaves false steps in formation energy from one lanthanide to the next. The energy above the hull mostly cancels these steps. A frozen 4f shell overstates the lanthanides' contraction. In our r²SCAN tests against measured cells, insulators' volumes were typically 2% too large with Pr or Nd and 1 to 2% too small with Dy to Tm, against 0.5% too large with Y, La or Lu. Tm's empty 4f level may really lie below the conduction band, and narrow the gap. Tm is really divalent in salts such as its diiodide, but is held trivalent here. So this crystal may really lie above a mixture that holds Tm²⁺.", "No moments survive from a start with parallel spins.", "The band gap is indirect, from Γ to M. The least direct gap lies at M."]}, "run_times": {"relaxation_and_ground_state": ["The learned potential PET-OMat, first guess at the structure, which DFT may not use (5 atoms): 9 s on 4 vCPUs (AMD EPYC).", "Our DFT code, r²SCAN+rVV10 single point, 2 runs (5 atoms, spin-polarised): 7 s (72 k-points) and 9 s (144 k-points) on 4 vCPUs (Intel Xeon).", "Our DFT code, r²SCAN+rVV10 relaxation, 4 runs (5 atoms): from 11 s (54 k-points, 5 steps) to 19 s (400 k-points, 2 steps) on 4 vCPUs (Intel Xeon), summing to 61 s.", "Our DFT code, r²SCAN+rVV10 single point with band energies, 3 runs (5 atoms, 144 k-points): from 6 s (bands at 27 k-points) to 12 s (bands at 99 k-points) on 4 vCPUs (Intel Xeon), summing to 29 s.", "Together these used 7.7 vCPU-minutes."]}}